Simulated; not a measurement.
{"series": "Impurities in place of O at interface 1, in a stack of amorphous Al₂O₃ between TaN(001) electrodes, by the element", "what_changes": "the element", "about": "These values are gathered from the members' own records, and the series may have further members that aren't given here. A pair of members is compared in the methods that have both. The methods disagree on it if two put it in opposite orders, each by more than any stated margin, and it's otherwise too close to tell if one is within that margin. Signs are counted likewise. A percentage is null where the mean size is within the margin. Agreement between methods doesn't show that they're right.", "quantities": [{"quantity": "the formation energy at the electrode's Fermi level, with atoms from their elements, in eV", "methods_and_checks": ["Plane-wave PAW DFT, with waves that fade out about a cutoff of 510 eV and end at 561, a shifted 2×2×1 k-mesh and 0.2 eV of Gaussian smearing, extrapolated to none. The meta-GGA r²SCAN relaxed all the atoms, and so did the screened hybrid HSE06 for a defect that was put over 3.5 Å into the oxide. The other values, with the meta-GGA LAK's and the GGA PBEsol's, are single points on r²SCAN's structures. Each functional's last run had a search for lower electronic states, and a free spin unless a note says otherwise. A hybrid gives the oxide the widest gap of these, and is the least suited to the metal. Against 10 measured barriers for electrons, in stacks with stoichiometric interfaces, HSE06 was 1.34 eV off on average (42% of their size), mostly too low. That failed our check, as it did no better between like cases than predicting no change. Against 8 measured barriers for electrons, in stacks with oxidised interfaces, HSE06 was 0.80 eV off on average (25% of their size), mostly too low. That failed our check, as it did no better between like cases than predicting no change. A defect's shift of the barrier had the measured sign in 9 of 9 cases in HSE06, as a median over sites, though 7 of those medians were under 0.1 eV. No formation energy or size of a shift was checked. The cell is neutral, so any charge on the defect comes from the electrodes, whose Fermi level sets it. Every value is for this cell's 8.0 × 10¹³ defects per cm², with no correction to a lone defect. Inside the oxide that density favours smaller charges, lowers a positive defect's levels and raises a negative one's. No value has vibrations or temperature. The site lies 1.9 Å from the electrode's outer plane at interface 1, where O191 had two Al and one Ta."], "members": [{"member": "F", "note": "The clean oxide has filled states of its own in its gap, 1.7 eV under the Fermi level in r²SCAN.", "HSE06": 0.7, "LAK": 0.75, "r²SCAN": 0.8, "PBEsol": 0.95}, {"member": "N", "note": "The clean oxide has filled states of its own in its gap, 1.7 eV under the Fermi level in r²SCAN.", "HSE06": 2.64, "LAK": 2.67, "r²SCAN": 2.69, "PBEsol": 2.66}], "agreement": {"margin": 0.05, "all methods": {"on_each_member's_sign": {"agree": 2, "disagree": 0}, "on_each_pair's_order": {"agree": 1, "disagree": 0}}, "LAK against HSE06": {"on_each_member's_sign": {"agree": 2, "disagree": 0}, "on_each_pair's_order": {"agree": 1, "disagree": 0}, "mean_difference": 0.04, "mean_absolute_difference_as_percent_of_the_mean_size": 2.4, "mean_absolute_difference_in_changes_between_members_as_percent_of_their_mean_size": 1.0}, "r²SCAN against HSE06": {"on_each_member's_sign": {"agree": 2, "disagree": 0}, "on_each_pair's_order": {"agree": 1, "disagree": 0}, "mean_difference": 0.075, "mean_absolute_difference_as_percent_of_the_mean_size": 4.5, "mean_absolute_difference_in_changes_between_members_as_percent_of_their_mean_size": 2.6}, "PBEsol against HSE06": {"on_each_member's_sign": {"agree": 2, "disagree": 0}, "on_each_pair's_order": {"agree": 1, "disagree": 0}, "mean_difference": 0.135, "mean_absolute_difference_as_percent_of_the_mean_size": 8.1, "mean_absolute_difference_in_changes_between_members_as_percent_of_their_mean_size": 11.9}}}, {"quantity": "the shift of the electron barrier at the nearer interface, in eV", "methods_and_checks": ["Plane-wave PAW DFT, with waves that fade out about a cutoff of 510 eV and end at 561, a shifted 2×2×1 k-mesh and 0.2 eV of Gaussian smearing, extrapolated to none. The meta-GGA r²SCAN relaxed all the atoms, and so did the screened hybrid HSE06 for a defect that was put over 3.5 Å into the oxide. The other values, with the meta-GGA LAK's and the GGA PBEsol's, are single points on r²SCAN's structures. Each functional's last run had a search for lower electronic states, and a free spin unless a note says otherwise. A hybrid gives the oxide the widest gap of these, and is the least suited to the metal. Against 10 measured barriers for electrons, in stacks with stoichiometric interfaces, HSE06 was 1.34 eV off on average (42% of their size), mostly too low. That failed our check, as it did no better between like cases than predicting no change. Against 8 measured barriers for electrons, in stacks with oxidised interfaces, HSE06 was 0.80 eV off on average (25% of their size), mostly too low. That failed our check, as it did no better between like cases than predicting no change. A defect's shift of the barrier had the measured sign in 9 of 9 cases in HSE06, as a median over sites, though 7 of those medians were under 0.1 eV. No formation energy or size of a shift was checked. The cell is neutral, so any charge on the defect comes from the electrodes, whose Fermi level sets it. Every value is for this cell's 8.0 × 10¹³ defects per cm², with no correction to a lone defect. Inside the oxide that density favours smaller charges, lowers a positive defect's levels and raises a negative one's. No value has vibrations or temperature. The site lies 1.9 Å from the electrode's outer plane at interface 1, where O191 had two Al and one Ta."], "members": [{"member": "F", "note": "The clean oxide has filled states of its own in its gap, 1.7 eV under the Fermi level in r²SCAN.", "HSE06": -0.22, "LAK": -0.22, "r²SCAN": -0.22, "PBEsol": -0.2}, {"member": "N", "note": "The clean oxide has filled states of its own in its gap, 1.7 eV under the Fermi level in r²SCAN.", "HSE06": 0.28, "LAK": 0.29, "r²SCAN": 0.28, "PBEsol": 0.26}], "agreement": {"margin": 0.02, "all methods": {"on_each_member's_sign": {"agree": 2, "disagree": 0}, "on_each_pair's_order": {"agree": 1, "disagree": 0}}, "LAK against HSE06": {"on_each_member's_sign": {"agree": 2, "disagree": 0}, "on_each_pair's_order": {"agree": 1, "disagree": 0}, "mean_difference": 0.005, "mean_absolute_difference_as_percent_of_the_mean_size": 2.0, "mean_absolute_difference_in_changes_between_members_as_percent_of_their_mean_size": 2.0}, "r²SCAN against HSE06": {"on_each_member's_sign": {"agree": 2, "disagree": 0}, "on_each_pair's_order": {"agree": 1, "disagree": 0}, "mean_difference": 0.0, "mean_absolute_difference_as_percent_of_the_mean_size": 0.0, "mean_absolute_difference_in_changes_between_members_as_percent_of_their_mean_size": 0.0}, "PBEsol against HSE06": {"on_each_member's_sign": {"agree": 2, "disagree": 0}, "on_each_pair's_order": {"agree": 1, "disagree": 0}, "mean_difference": 0.0, "mean_absolute_difference_as_percent_of_the_mean_size": 8.0, "mean_absolute_difference_in_changes_between_members_as_percent_of_their_mean_size": 8.0}}}]}